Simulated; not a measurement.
{"formula": "InGaVF6", "space_group": "P312", "property": "surface energy and band edges", "of": {"face": "(2 -1 -1 4)", "termination": "2 F (out of InGaVF4), with F at 1.15 Å, InGaVF2 (out of InGaVF4) at 1.30 Å and F at 1.47 Å beneath it as cut"}, "method": {"name": "r²SCAN+U (U = 1 eV on V) on a slab", "program": "dft"}, "notes": ["The cut isn't flat, but goes round some atoms.", "The cut breaks 10.6 In–F (2.75 Å) and 3.5 V–F (2.09 Å) bonds per nm², for the two new faces together.", "With a U, the d or f electrons at a face may have several states, and no other was sought.", "The slab is bare and stoichiometric. A learned potential (PET-OMat) chose its cut and starting positions, from which r²SCAN+U relaxed it, with its middle held.", "The remaining notes are on the crystal's structure and ground state.", "In our tests on five chlorides and bromides, the gap in r²SCAN with a U was up to 1.5 eV too narrow. We have tested no fluoride, whose gap may be several eV too narrow.", "r²SCAN+U can choose the wrong magnetic order, or give one to a crystal that really has none."], "caution": "Some of these results are doubtful; see the notes after them.", "structure": {"cell": {"a": 5.356, "c": 5.915}, "sites": [["In", "1a", 0, 0, 0], ["Ga", "1d", "1/3", "2/3", 0.5], ["V", "1f", "2/3", "1/3", 0.5], ["F", "6l", 0.0262, 0.384, 0.3212]], "relaxed_in": "r²SCAN+U (U = 1 eV on V)", "starting_structure": "a calculated one from the Alexandria database", "slab": {"atoms": 216, "thickness_A": 15.5, "surface_cell": {"a": 9.28, "b": 24.47, "gamma": 90.0}}}, "values": {"surface_energy_J_per_m2": null, "ionisation_energy_eV": null, "electron_affinity_eV": null}, "ground_state": {"method": "r²SCAN+U", "program": "dft", "energy_above_hull_meV_per_atom": 40, "magnetic_order": "antiferromagnetic", "kind_of_order_is_decided_in_this_method": false}, "notes_on_the_results": {"notes": ["More than 3.5 Å below the face, neighbouring atoms move 2.0 Å against each other as the slab relaxes, so it may no longer be a piece of this crystal. So its figures are unreliable, and none is given as a value.", "The remaining notes are on the crystal's structure and ground state.", "The magnetic order is undecided, since the lowest states are too close to rank with confidence.", "The gap depends on the order: in r²SCAN+U and on the same k-points, another state, with a net moment of 3.0 μB per formula unit, has a gap that is 0.07 eV narrower."], "on_the_method": {"known_error": "None applies, since it gives no value."}}, "run_times": {"this_property": ["The learned potential PET-OMat, first guess at the structure, which DFT may not use (18 atoms): 7 s on 4 vCPUs (Intel Xeon).", "The learned potential PET-OMat, screening and relaxations of candidate slabs, 7 runs: from 9 s (at most 96 atoms) to 4.2 min (at most 200 atoms, 1 face) on 16 vCPUs, summing to 18 min.", "r²SCAN+U relaxation in a fixed cell, 8 runs (spin-polarised, cell with vacuum): from 40 s (36 atoms, 6 k-points, 5 steps) to 17 min (216 atoms, 2 k-points, 14 steps) on 16 vCPUs (AMD EPYC), summing to 40 min.", "r²SCAN+U single point, 25 runs (spin-polarised): from 11 s (18 atoms, 54 k-points) to 29 min (216 atoms, 3 k-points, cell with vacuum) on 16 vCPUs (AMD EPYC), summing to 1.7 h.", "r²SCAN+U single point, 2 runs (18 atoms, spin-polarised): 34 s (48 k-points) and 36 s (40 k-points) on 4 vCPUs (AMD EPYC).", "r²SCAN+U single point, 3 runs (spin-polarised, cell with vacuum): from 27 min (144 atoms, 30 k-points) to 93 min (216 atoms, 18 k-points) on 32 vCPUs, summing to 2.8 h.", "r²SCAN+U single point with band energies, 4 runs (spin-polarised, cell with vacuum): from 88 s (54 atoms, 12 k-points, bands at 18 k-points) to 15 min (216 atoms, 3 k-points, bands at 9 k-points) on 16 vCPUs (AMD EPYC), summing to 29 min.", "r²SCAN+U single point with band energies (18 atoms, 30 k-points, bands at 1 k-point, spin-polarised): 23 s on 4 vCPUs (AMD EPYC).", "HSE06 single point with band energies (18 atoms, 30 k-points, bands at 3 k-points, spin-polarised): 75 s on 16 vCPUs (AMD EPYC).", "HSE06 single point, 3 runs (spin-polarised, cell with vacuum): from 1.9 min (36 atoms, 6 k-points) to 12 min (72 atoms, 4 k-points) on 16 vCPUs (AMD EPYC), summing to 21 min.", "Together these used 147 vCPU-hours.", "These runs were for 9 cuts of its faces together."]}}